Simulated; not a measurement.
{"formula": "Ba3La7Cr7Ti3O30", "space_group": "P1", "property": "electric field gradients and quadrupole couplings", "method": {"name": "r²SCAN+U (U = 1 eV on Cr and 1.4 eV on Ti)", "program": "dft", "known_error": "In our tests on 74 crystals, none a known magnet or with a U, 83 quadrupole couplings lay typically 10% from the measured ones, but small ones can be far off, and in four salts with nearly degenerate d orbitals Fe's Mössbauer splittings were mostly 1.6 to 3 times too large."}, "notes": ["The gradients are for atoms at rest. Vzz is the tensor's principal value of largest size. A coupling is the size of eQVzz/h, for the isotope's tabulated quadrupole moment Q (Stone, IAEA, INDC(NDS)-0833, 2021). A site's number counts its element's sites in the structure's order.", "The gradients are those of the magnetic state, whose order, uneven filling of the orbitals or slight distortion can give a site a gradient or an asymmetry that the structure's symmetry forbids. Where it makes a site's atoms differ, the largest is given. An NQR line leaves out the hyperfine field of that order, which would split it.", "The remaining notes are on the crystal's structure and ground state.", "In our tests on oxides, the gap in r²SCAN with a U missed measured ones by 0.5 eV on average, and was about as often too wide as too narrow.", "r²SCAN+U can choose the wrong magnetic order, or give one to a crystal that really has none."], "caution": "Some of these results are doubtful; see the notes after them.", "structure": {"cell": {"a": 5.586, "b": 7.822, "c": 14.61, "alpha": 105.46, "beta": 101.07, "gamma": 90}, "sites": [["Ba", "1a", 0, 0, 0], ["Ba", "1a", -0.0004, 0.5037, 0.9982], ["Ba", "1a", 0.3908, 0.4011, 0.7917], ["La", "1a", 0.2073, 0.7012, 0.3992], ["La", "1a", 0.1917, 0.199, 0.3948], ["La", "1a", 0.3932, 0.895, 0.7951], ["La", "1a", 0.5975, 0.0991, 0.2], ["La", "1a", 0.6023, 0.6045, 0.2025], ["La", "1a", 0.7961, 0.7981, 0.5982], ["La", "1a", 0.7993, 0.3007, 0.5902], ["Cr", "1a", 0.0981, 0.3528, 0.2003], ["Cr", "1a", 0.0984, 0.851, 0.2004], ["Cr", "1a", 0.2958, 0.0477, 0.5939], ["Cr", "1a", 0.2961, 0.5496, 0.5943], ["Cr", "1a", 0.6991, 0.4504, 0.3966], ["Cr", "1a", 0.6996, 0.9501, 0.3977], ["Cr", "1a", 0.8933, 0.6508, 0.794], ["Ti", "1a", 0.4983, 0.7506, 0.9973], ["Ti", "1a", 0.5006, 0.2524, 0.0007], ["Ti", "1a", 0.8939, 0.15, 0.7938], ["O", "1a", 0.0075, 0.4589, 0.4902], ["O", "1a", 0.0669, 0.575, 0.6852], ["O", "1a", 0.0393, 0.6051, 0.2069], ["O", "1a", 0.0719, 0.1139, 0.6879], ["O", "1a", 0.1641, 0.1046, 0.2055], ["O", "1a", 0.1979, 0.2014, 0.8944], ["O", "1a", 0.205, 0.698, 0.8951], ["O", "1a", 0.229, 0.7977, 0.5917], ["O", "1a", 0.3142, 0.7831, 0.1033], ["O", "1a", 0.3652, 0.2968, 0.5908], ["O", "1a", 0.3154, 0.3239, 0.1034], ["O", "1a", 0.3921, 0.4392, 0.3017], ["O", "1a", 0.3963, 0.8657, 0.3006], ["O", "1a", 0.5083, -0.0376, 0.4996], ["O", "1a", 0.4787, 1.0044, 1.003], ["O", "1a", 0.5202, 0.5004, -0.0012], ["O", "1a", 0.5137, 0.5391, 0.5007], ["O", "1a", 0.585, 0.6404, 0.699], ["O", "1a", 0.5888, 0.0623, 0.6985], ["O", "1a", 0.6289, 0.2008, 0.3983], ["O", "1a", 0.6874, 0.1761, 0.8936], ["O", "1a", 0.689, 0.7218, 0.8961], ["O", "1a", 0.7694, 0.6988, 0.3943], ["O", "1a", 0.7886, 0.8178, 0.1019], ["O", "1a", 0.7912, 0.2869, 0.0996], ["O", "1a", 0.8844, 0.3596, 0.2936], ["O", "1a", 0.8654, 0.3921, 0.7901], ["O", "1a", 0.9427, 0.8969, 0.7884], ["O", "1a", 0.89, 0.9379, 0.2961], ["O", "1a", 1.0041, 0.0377, 0.4927]], "relaxed_in": "r²SCAN+U (U = 1 eV on Cr and 1.4 eV on Ti)", "starting_structure": "a calculated one from the Materials Project"}, "values": {"sites": {"Ba1": {"Vzz_1e21_V_per_m2": -4.33, "asymmetry": 0.18, "isotope": "137Ba", "quadrupole_coupling_size_MHz": 24.7, "highest_NQR_line_MHz": 12.4}, "Ba2": {"Vzz_1e21_V_per_m2": -4.35, "asymmetry": 0.18, "isotope": "137Ba", "quadrupole_coupling_size_MHz": 24.8, "highest_NQR_line_MHz": 12.5}, "Ba3": {"Vzz_1e21_V_per_m2": -3.04, "asymmetry": 0.27, "isotope": "137Ba", "quadrupole_coupling_size_MHz": 17.4, "highest_NQR_line_MHz": 8.79}, "La1": {"Vzz_1e21_V_per_m2": 9.27, "asymmetry": 0.39, "Vzz_axis": "along b", "isotope": "139La", "quadrupole_coupling_size_MHz": 46.2, "highest_NQR_line_MHz": 9.74}, "La2": {"Vzz_1e21_V_per_m2": 9.37, "asymmetry": 0.69, "Vzz_axis": "along b", "isotope": "139La", "quadrupole_coupling_size_MHz": 46.7, "highest_NQR_line_MHz": 9.49}, "La3": {"Vzz_1e21_V_per_m2": -8.0, "asymmetry": 0.69, "Vzz_axis": "at 41° to its shortest bond (to O)", "isotope": "139La", "quadrupole_coupling_size_MHz": 39.8, "highest_NQR_line_MHz": 8.11}, "La4": {"Vzz_1e21_V_per_m2": -8.46, "asymmetry": 0.34, "Vzz_axis": "at 31° to its shortest bond (to O)", "isotope": "139La", "quadrupole_coupling_size_MHz": 42.1, "highest_NQR_line_MHz": 8.92}, "La5": {"Vzz_1e21_V_per_m2": -5.87, "asymmetry": 0.44, "Vzz_axis": "towards a neighbouring O", "isotope": "139La", "quadrupole_coupling_size_MHz": 29.2, "highest_NQR_line_MHz": 6.14}, "La6": {"Vzz_1e21_V_per_m2": -8.79, "asymmetry": 0.11, "Vzz_axis": "at 30° to its shortest bond (to O)", "isotope": "139La", "quadrupole_coupling_size_MHz": 43.8, "highest_NQR_line_MHz": 9.37}, "La7": {"Vzz_1e21_V_per_m2": 5.73, "asymmetry": 1.0, "isotope": "139La", "quadrupole_coupling_size_MHz": 28.5, "highest_NQR_line_MHz": 5.46}, "Cr1": {"Vzz_1e21_V_per_m2": 0.62, "asymmetry": 0.49, "isotope": "53Cr", "quadrupole_coupling_size_MHz": 2.27, "highest_NQR_line_MHz": 1.18}, "Cr2": {"Vzz_1e21_V_per_m2": 0.51, "asymmetry": 0.89, "isotope": "53Cr", "quadrupole_coupling_size_MHz": 1.86, "highest_NQR_line_MHz": 1.04}, "Cr3": {"Vzz_1e21_V_per_m2": 0.62, "asymmetry": 0.5, "isotope": "53Cr", "quadrupole_coupling_size_MHz": 2.24, "highest_NQR_line_MHz": 1.17}, "Cr4": {"Vzz_1e21_V_per_m2": -0.66, "asymmetry": 0.89, "isotope": "53Cr", "quadrupole_coupling_size_MHz": 2.38, "highest_NQR_line_MHz": 1.34}, "Cr5": {"Vzz_1e21_V_per_m2": 0.99, "asymmetry": 0.65, "isotope": "53Cr", "quadrupole_coupling_size_MHz": 3.61, "highest_NQR_line_MHz": 1.93}, "Cr6": {"Vzz_1e21_V_per_m2": 1.04, "asymmetry": 0.62, "isotope": "53Cr", "quadrupole_coupling_size_MHz": 3.79, "highest_NQR_line_MHz": 2.01}, "Cr7": {"Vzz_1e21_V_per_m2": -0.25, "asymmetry": 0.57, "isotope": "53Cr", "quadrupole_coupling_size_MHz": 0.905, "highest_NQR_line_MHz": 0.476}, "Ti1": {"Vzz_1e21_V_per_m2": -1.22, "asymmetry": 0.74, "isotope": "49Ti", "quadrupole_coupling_size_MHz": 7.31, "highest_NQR_line_MHz": 1.48}, "Ti2": {"Vzz_1e21_V_per_m2": 1.38, "asymmetry": 0.63, "isotope": "49Ti", "quadrupole_coupling_size_MHz": 8.26, "highest_NQR_line_MHz": 1.69}, "Ti3": {"Vzz_1e21_V_per_m2": -1.48, "asymmetry": 0.3, "isotope": "49Ti", "quadrupole_coupling_size_MHz": 8.85, "highest_NQR_line_MHz": 1.88}, "O1": {"Vzz_1e21_V_per_m2": 4.47, "asymmetry": 0.22, "isotope": "17O", "quadrupole_coupling_size_MHz": 2.77, "highest_NQR_line_MHz": 0.823}, "O2": {"Vzz_1e21_V_per_m2": 5.27, "asymmetry": 0.33, "isotope": "17O", "quadrupole_coupling_size_MHz": 3.27, "highest_NQR_line_MHz": 0.959}, "O3": {"Vzz_1e21_V_per_m2": 4.98, "asymmetry": 0.28, "isotope": "17O", "quadrupole_coupling_size_MHz": 3.08, "highest_NQR_line_MHz": 0.911}, "O4": {"Vzz_1e21_V_per_m2": 3.28, "asymmetry": 0.61, "isotope": "17O", "quadrupole_coupling_size_MHz": 2.03, "highest_NQR_line_MHz": 0.574}, "O5": {"Vzz_1e21_V_per_m2": 4.97, "asymmetry": 0.28, "isotope": "17O", "quadrupole_coupling_size_MHz": 3.08, "highest_NQR_line_MHz": 0.909}, "O6": {"Vzz_1e21_V_per_m2": 2.47, "asymmetry": 0.66, "isotope": "17O", "quadrupole_coupling_size_MHz": 1.53, "highest_NQR_line_MHz": 0.428}, "O7": {"Vzz_1e21_V_per_m2": 3.93, "asymmetry": 0.41, "isotope": "17O", "quadrupole_coupling_size_MHz": 2.43, "highest_NQR_line_MHz": 0.707}, "O8": {"Vzz_1e21_V_per_m2": 4.69, "asymmetry": 0.36, "isotope": "17O", "quadrupole_coupling_size_MHz": 2.91, "highest_NQR_line_MHz": 0.851}, "O9": {"Vzz_1e21_V_per_m2": 3.48, "asymmetry": 0.22, "isotope": "17O", "quadrupole_coupling_size_MHz": 2.16, "highest_NQR_line_MHz": 0.641}, "O10": {"Vzz_1e21_V_per_m2": 4.91, "asymmetry": 0.2, "isotope": "17O", "quadrupole_coupling_size_MHz": 3.04, "highest_NQR_line_MHz": 0.904}, "O11": {"Vzz_1e21_V_per_m2": 3.33, "asymmetry": 0.16, "isotope": "17O", "quadrupole_coupling_size_MHz": 2.06, "highest_NQR_line_MHz": 0.615}, "O12": {"Vzz_1e21_V_per_m2": 4.58, "asymmetry": 0.12, "isotope": "17O", "quadrupole_coupling_size_MHz": 2.83, "highest_NQR_line_MHz": 0.848}, "O13": {"Vzz_1e21_V_per_m2": 4.49, "asymmetry": 0.06, "isotope": "17O", "quadrupole_coupling_size_MHz": 2.78, "highest_NQR_line_MHz": 0.833}, "O14": {"Vzz_1e21_V_per_m2": 4.59, "asymmetry": 0.15, "isotope": "17O", "quadrupole_coupling_size_MHz": 2.84, "highest_NQR_line_MHz": 0.849}, "O15": {"Vzz_1e21_V_per_m2": -2.46, "asymmetry": 0.6, "isotope": "17O", "quadrupole_coupling_size_MHz": 1.52, "highest_NQR_line_MHz": 0.43}, "O16": {"Vzz_1e21_V_per_m2": 2.02, "asymmetry": 0.61, "isotope": "17O", "quadrupole_coupling_size_MHz": 1.25, "highest_NQR_line_MHz": 0.353}, "O17": {"Vzz_1e21_V_per_m2": 4.54, "asymmetry": 0.23, "isotope": "17O", "quadrupole_coupling_size_MHz": 2.81, "highest_NQR_line_MHz": 0.833}, "O18": {"Vzz_1e21_V_per_m2": 4.99, "asymmetry": 0.16, "isotope": "17O", "quadrupole_coupling_size_MHz": 3.09, "highest_NQR_line_MHz": 0.922}, "O19": {"Vzz_1e21_V_per_m2": 3.25, "asymmetry": 0.2, "isotope": "17O", "quadrupole_coupling_size_MHz": 2.01, "highest_NQR_line_MHz": 0.599}, "O20": {"Vzz_1e21_V_per_m2": 4.59, "asymmetry": 0.35, "isotope": "17O", "quadrupole_coupling_size_MHz": 2.84, "highest_NQR_line_MHz": 0.834}, "O21": {"Vzz_1e21_V_per_m2": 2.27, "asymmetry": 0.92, "isotope": "17O", "quadrupole_coupling_size_MHz": 1.4, "highest_NQR_line_MHz": 0.376}, "O22": {"Vzz_1e21_V_per_m2": 3.72, "asymmetry": 0.67, "isotope": "17O", "quadrupole_coupling_size_MHz": 2.3, "highest_NQR_line_MHz": 0.643}, "O23": {"Vzz_1e21_V_per_m2": 4.59, "asymmetry": 0.27, "isotope": "17O", "quadrupole_coupling_size_MHz": 2.84, "highest_NQR_line_MHz": 0.841}, "O24": {"Vzz_1e21_V_per_m2": 3.47, "asymmetry": 0.34, "isotope": "17O", "quadrupole_coupling_size_MHz": 2.15, "highest_NQR_line_MHz": 0.63}, "O25": {"Vzz_1e21_V_per_m2": 3.32, "asymmetry": 0.32, "isotope": "17O", "quadrupole_coupling_size_MHz": 2.05, "highest_NQR_line_MHz": 0.604}, "O26": {"Vzz_1e21_V_per_m2": 4.62, "asymmetry": 0.08, "isotope": "17O", "quadrupole_coupling_size_MHz": 2.86, "highest_NQR_line_MHz": 0.856}, "O27": {"Vzz_1e21_V_per_m2": 3.39, "asymmetry": 0.79, "isotope": "17O", "quadrupole_coupling_size_MHz": 2.1, "highest_NQR_line_MHz": 0.575}, "O28": {"Vzz_1e21_V_per_m2": 3.54, "asymmetry": 0.43, "isotope": "17O", "quadrupole_coupling_size_MHz": 2.19, "highest_NQR_line_MHz": 0.636}, "O29": {"Vzz_1e21_V_per_m2": 4.56, "asymmetry": 0.05, "isotope": "17O", "quadrupole_coupling_size_MHz": 2.82, "highest_NQR_line_MHz": 0.847}, "O30": {"Vzz_1e21_V_per_m2": 4.52, "asymmetry": 0.21, "isotope": "17O", "quadrupole_coupling_size_MHz": 2.8, "highest_NQR_line_MHz": 0.832}}}, "ground_state": {"method": "r²SCAN+U", "program": "dft", "energy_above_hull_meV_per_atom": 8, "magnetic_order": "ferrimagnetic", "kind_of_order_is_decided_in_this_method": false}, "notes_on_the_results": {"notes": ["Where the asymmetry is near 1, Vzz's sign and axis say little.", "The remaining notes are on the crystal's structure and ground state.", "The crystal's relaxation moved far from the starting structure.", "The magnetic order is undecided, since the lowest states are too close to rank with confidence."]}, "run_times": {"this_property": ["r²SCAN+U single point with electric field gradients (50 atoms, 80 k-points, spin-polarised): 9.0 min on 16 vCPUs (Intel Xeon)."]}}